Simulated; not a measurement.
{"title": "The binding of Mg–Mg pairs in Cu", "host": {"structure": "face-centred cubic", "space_group": "Fm-3m (225)", "sites_in_the_supercell": 108, "its_shortest_side_Å": 10.7}, "method": "Plane-wave PAW DFT in VASP 6.6.1, at 0 K and with no zero-point energy, in one periodic supercell of the ideal crystal. The learned potential PET-MAD proposed starts, and r²SCAN relaxed them. PBEsol and RPBE are single points on those structures, scaled to each one's own volume, and might themselves prefer others. All three share r²SCAN's corrections for a denser k-mesh and for elastic images. Relaxations were at a fixed lattice, at 420 eV on a 2×2×2 shifted mesh. The pairs' began shaken, and any symmetry that they nearly ended with was then made exact. The guests' values are from final single points at 500 eV, on a 4×4×4 shifted mesh, with Gaussian smearing of 0.2 eV extrapolated to none. The denser mesh is 6×6×6 shifted, with r²SCAN's density held, so VASP warns of its stress and forces, which aren't used. The potential relaxed 16 placings of the pair, and r²SCAN 3 of those: the nearest few, and the potential's lowest. So a lower form, or a bound one further apart, can have been missed. No run with a guest had spin.", "definitions": "A binding energy is the total energy of the two lone guests' cells, less that of the pair's cell and the perfect one, so it's positive where they attract. It's corrected for each cell's elastic energy with its periodic images, by point dipoles in an anisotropic continuum, from r²SCAN's stresses and stiffness in all three methods. Each guest is on the site that r²SCAN found lowest for it alone, of those listed as tried, and may shift in a pair. Only the lowest place of each sort is given, and another, such as a second kind of void, can lie within 0.03 eV. The host lacks only the atoms that the guests replace. No further vacancy, antisite or third guest takes part, and nothing precipitates, though any of those may lie far lower. Spins are collinear, with no spin–orbit coupling. A relaxation volume is that by which the free crystal would swell, and a moment is that in the atom's own sphere. A guest's neighbours are the host's atoms up to 0.35 Å beyond its nearest. A lone guest's offset of under 0.1 Å from its site may only be left from a shaken start.", "lab_check": "Pairs of two substitutional guests narrowly missed one of our marks against measurements. For five first-neighbour pairs of In in Cu and Ag, measured by perturbed angular correlation (tabulated by Baumvol et al., Phys. Rev. B 22, 5115), r²SCAN's mean error is 0.032 eV, or 29% of their mean binding, where the mark was 30%. But its mean error in their differences is 78% of the mean difference, where the mark was 70%. The sign is right in those five, and in five of six others of In in Ag (measured by Sternik and Królas). The sixth, In–Mn, attracts in the lab, while r²SCAN finds next to no binding. No other host, and no non-metal guest, was checked.", "known_errors": "The cell's size is probably the largest error. Going from 108 to 256 atoms moved r²SCAN's binding energy of the closest pair by 0.004 eV (2%) for Al–Al in Cu and 0.005 (10%) for Cu–Cu in Al, but by 0.08 (48%) for Ti–O in Al, whose greatest fell by 0.06 (60%). So one of under about 0.1 eV may be the cell's, even where the methods agree. Relaxing at the coarser settings can leave 0.02 eV, which is 20% of a weak binding of 0.1 eV. In five cases, denser meshes moved r²SCAN's by up to 0.024 eV (at most 14% of a case's largest), and the other two methods', with the shared correction, by up to 0.04 (at most 42%). In two, a higher cutoff with harder datasets moved them by up to 0.008 eV (5%). Those tests moved a lone guest's relaxation volume by up to 1.3 Å³ (20%). A harder search with the same potential, from another seed, found no lower pair in 6 of 6 cases. All these tests were in Al or Cu, but for one of the self-consistent mesh in Mo. Halving the smearing moves a binding energy by 0.005 eV on average (5% of a weak one), and by up to 0.025. No second code has repeated these values.", "host's_volume_per_atom_Å³": {"r²SCAN": 11.39, "PBEsol": 11.31, "RPBE": 12.41}, "lone_guests_in_r²SCAN": {"Mg": {"site": "in place of Cu", "neighbours_Å": "12 Cu at 2.58", "off_its_site_Å": 0.0, "Bader_charge": 1.53, "principal_elastic_dipoles_eV": [5.0, 5.0, 5.0]}}, "pairs": [{"distance_Å": 2.71, "binding_energy_eV": {"r²SCAN": -0.15, "PBEsol": -0.159, "RPBE": -0.15}, "of_which_the_corrections_eV": {"for_images": 0.017, "to_the_densest_mesh": 0.011}, "r²SCAN": {"their_sites'_distance_Å": 2.53, "shared_neighbours": 4, "host's_largest_move_Å": 0.08, "first Mg": {"neighbours_Å": "1 Cu at 2.52, 4 Cu at 2.55, 2 Cu at 2.57, 4 Cu at 2.64", "off_its_site_Å": 0.09, "Bader_charge": 1.52}, "second Mg": {"neighbours_Å": "1 Cu at 2.52, 4 Cu at 2.55, 2 Cu at 2.57, 4 Cu at 2.64", "off_its_site_Å": 0.09, "Bader_charge": 1.52}}}, {"distance_Å": 3.54, "binding_energy_eV": {"r²SCAN": 0.038, "PBEsol": 0.03, "RPBE": 0.027}, "of_which_the_corrections_eV": {"for_images": 0.012, "to_the_densest_mesh": 0.01}, "r²SCAN": {"their_sites'_distance_Å": 3.57, "shared_neighbours": 4, "host's_largest_move_Å": 0.09, "first Mg": {"neighbours_Å": "4 Cu at 2.58, 8 Cu at 2.59", "off_its_site_Å": 0.02, "Bader_charge": 1.53}, "second Mg": {"neighbours_Å": "4 Cu at 2.58, 8 Cu at 2.59", "off_its_site_Å": 0.02, "Bader_charge": 1.53}}}, {"distance_Å": 4.39, "binding_energy_eV": {"r²SCAN": 0.004, "PBEsol": 0.005, "RPBE": 0.005}, "of_which_the_corrections_eV": {"for_images": 0.015, "to_the_densest_mesh": 0.01}, "r²SCAN": {"their_sites'_distance_Å": 4.37, "shared_neighbours": 2, "host's_largest_move_Å": 0.07, "first Mg": {"neighbours_Å": "5 Cu at 2.57, 5 Cu at 2.58, 2 Cu at 2.59", "off_its_site_Å": 0.01, "Bader_charge": 1.53}, "second Mg": {"neighbours_Å": "5 Cu at 2.57, 5 Cu at 2.58, 2 Cu at 2.59", "off_its_site_Å": 0.01, "Bader_charge": 1.53}}}], "greatest_binding_energy_of_these_eV": {"r²SCAN": 0.038, "PBEsol": 0.03, "RPBE": 0.027}, "the_methods'_agreement": {"the_closest_form": "repels in r²SCAN, PBEsol and RPBE", "each_method's_lowest_form": "attracts in r²SCAN, PBEsol and RPBE", "methods_that_prefer_another_form_than_r²SCAN's_by_over_0.02_eV": "none"}, "pairing_constant": {"about": "The number of pairs over the product of the lone guests' numbers, all three counted per host atom, in a dilute solution at equilibrium. It's summed over the listed forms that bind, each by its number of orientations, and has no vibrational or magnetic entropy, so it's good only to an order of magnitude at best. It's less sure where a lone guest rattles on its site, as F does in Cu, whose 24 orientations could as well count as one. The guests may not move fast enough to reach it.", "log10_at_100_°C": {"r²SCAN": 1.4, "PBEsol": 1.3, "RPBE": 1.3}, "log10_at_400_°C": {"r²SCAN": 1.3, "PBEsol": 1.3, "RPBE": 1.3}}, "atoms_near_r²SCAN's_lowest_pair_Å": "Mg 0.00 0.00 0.00; Mg -3.54 0.00 0.00; Cu -1.77 1.87 0.00; Cu -1.77 0.00 1.87; Cu -1.77 -1.87 0.00; Cu -1.77 0.00 -1.87; Cu 0.02 1.83 1.83; Cu -3.56 1.83 1.83; Cu 0.02 -1.83 1.83; Cu 0.02 1.83 -1.83; Cu -3.56 -1.83 1.83; Cu -3.56 1.83 -1.83; Cu 0.02 -1.83 -1.83; Cu -3.56 -1.83 -1.83; Cu 1.84 1.82 0.00; Cu 1.84 0.00 1.82; Cu -5.38 1.82 0.00; Cu 1.84 -1.82 0.00; Cu -5.38 0.00 1.82; Cu 1.84 0.00 -1.82; Cu -5.38 -1.82 0.00; Cu -5.38 0.00 -1.82", "run_times": ["a reference's energy against its size, by r²SCAN in VASP (1 atoms): 138 s on 32 vCPUs (AMD EPYC).", "a reference's energy against its size, by PBEsol in VASP (1 atoms): 50 s on 32 vCPUs (AMD EPYC).", "a reference's energy against its size, by RPBE in VASP (1 atoms): 55 s on 32 vCPUs (AMD EPYC).", "a relaxation by r²SCAN at the quick settings, in VASP, 5 runs (108 atoms): 539 to 1,564 s each on 32 vCPUs (AMD EPYC).", "the strained host, for its stiffness, by r²SCAN in VASP, 6 runs (1 atoms): 391 to 592 s each on 32 vCPUs (AMD EPYC).", "tests of the perfect cell for a distortion and a moment, by r²SCAN in VASP (108 atoms): 4,659 s on 32 vCPUs (AMD EPYC).", "a single point by r²SCAN at the final settings, and on a denser mesh with its density held, in VASP, 5 runs (108 atoms): 1,331 to 14,217 s each on 32 vCPUs (AMD EPYC, Intel Xeon).", "a search with the learned potential PET-MAD, 2 runs: 28 to 65 s each on 8 vCPUs (AMD EPYC, Intel Xeon).", "a single point by PBEsol at the final settings, in VASP, 5 runs (108 atoms): 366 to 2,731 s each on 32 vCPUs (AMD EPYC, Intel Xeon).", "a single point by RPBE at the final settings, in VASP, 5 runs (108 atoms): 449 to 2,689 s each on 32 vCPUs (AMD EPYC, Intel Xeon)."]}